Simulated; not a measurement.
{"fragment": "CHC", "formula": "C2H", "covered_by": "C*, 15 in the cell, or 10.7 a nm²", "face": "Al₃Ti(110)", "about": "Part of a network of reactions for the thermal atomic layer deposition of Al3Ti on itself. The slab was cut from the crystal at rev-vdW-DF2's lattice (a = 3.833, c = 8.610 Å), and is 8.1 Å thick, with its lowest 57% of atoms held and Al outermost. In rev-vdW-DF2 it had the lowest surface energy of 23 endings of 9 low-index faces that aren't polar, each in its smallest cell, at chemical potentials midway between those of the film's equilibria with its two neighbouring solids. In rev-vdW-DF2's tests of this slab with Cl, CO and an adatom, a finer k-mesh than the energies' moved an energy of adsorption by up to 0.03 eV (1.9%), a wider cell (where the site was the same) by 0.007 eV (0.5%), and more held layers by 0.07 eV (4.5%), where the percentages are of those energies' mean size.", "method": "Plane-wave PAW DFT in our DFT code. rev-vdW-DF2 made the structures and vibrations, from starts that learned potentials proposed, and r²SCAN+rVV10, optB88-vdW and RPBE are single points on those structures. optB88-vdW is close kin to rev-vdW-DF2, so their agreement shows little. RPBE has no dispersion, so it binds large fragments too weakly, to the slab and to each other. A star marks what is adsorbed. Energies are electronic, with no zero-point energy unless they say so. PET-MAD ran with D3 dispersion. The slab is Al66Ti18, with its lowest 48 atoms held, in a cell of 1.40 nm² by 25 Å, with a dipole correction. Its k-mesh is 2×2 shifted for structures and 3×3 shifted for energies, which are extrapolated from a Gaussian smearing of 0.2 eV. Each energy had a search for lower electronic states. rev-vdW-DF2's also tested for a magnet, and the other methods have spin only where it found one. In a bond or a structure the slab's atoms are marked (s) and the layer's (l), and z is from the slab's highest atom under the layer alone. Atoms count as bonded within 1.22 times the sum of their covalent radii plus 0.1 Å, and hollows of different stacking aren't told apart. Wavenumbers are with the slab held still, so by the reduced mass the stretch of a bond to one of its atoms is too low, by up to about half where that atom is much the lighter. The layer is held still too, so the stretch of a heavy atom's bond to one of its light atoms can be several times too low. The layer's copies are spectators, and whatever the equation names is added to them. Every structure has that same count, which stay whole on the slab but are arranged anew, and its energy is taken against the layer alone, as its own search arranged it, which needn't be the lowest way. What is added can squeeze the spectators into the rest of a small cell, which can cost more than on a wide face at this coverage. Only a metal atom that is added, bare or in a complex, may bond to spectators, and not if one of its ligands is their like. Any other bond to one counts as another species, and so as another step. Whether such a layer would form, or last at a process's temperature, isn't tested here.", "the_layer_alone_in_rev-vdW-DF2": {"copies_by_their_bonds": {"C to 4 Al and 1 Ti": 6, "C to 3 Al and 1 Ti": 4, "C to 4 Al and 2 Ti": 3, "C to 5 Al and 1 Ti": 2}, "copies_under_a_slab_atom": 9, "it_rebuilds_the_face": "It moves atoms of the slab by up to about 1.7 Å."}, "known_errors": ["Against 9 binding energies of H, O and small molecules on Ru, Rh and Ir, derived from measurements, the mean absolute error was 0.33 eV (29% of the mean size) in rev-vdW-DF2, 0.49 (43%) in r²SCAN+rVV10, 0.33 (29%) in optB88-vdW and 0.29 (25%) in RPBE. In rev-vdW-DF2, all of them were too strong. RPBE's error is mostly that of NH₃ and two alkanes, which it binds too weakly or not at all. In rev-vdW-DF2, 7 differences between them of over 0.2 eV (0.61 on average) were 25% off, and 100% had the right sign. So rev-vdW-DF2 missed our pass mark (0.2 eV and 25%, with differences under 50% off and 85% right in sign). Trends between faces are barely tested. No measured case had a halogen, a precursor or a large ligand, or was on Mo or a compound.", "That check is of clean faces. Among spectators only two values were checked, water's binding among O on Ru and CO's barrier to burning among O on Rh (with 0.44 of a layer, against the measured 0.5), and the mean absolute error was 0.18 eV (20% of the mean size) in rev-vdW-DF2, 0.33 (37%) in r²SCAN+rVV10, 0.18 (21%) in optB88-vdW and 0.27 (30%) in RPBE. These are too few for a pass.", "A lower arrangement may exist. A fragment that is no step's reactant has seldom had such a start.", "Of 161 random states and tops on covered faces, a search twice as long from another seed found one lower by over 0.1 eV for 29 (18%), by 1.12 eV at most, and only a higher one for 25. It found one for 1 of the 2 that had none.", "In 14 random cases with no spin in the narrower cells, VASP's r²SCAN+rVV10 gave the saddles' heights over their two ends within 0.008 eV of this program's on average (1.0% of their mean size), and 0.04 eV at worst."], "search": "The learned potential PET-MAD relaxed 124 starts, and then 64 changes to the lowest. Some were set aside, as two spectators came within bonding distance (68 starts); it bonded to a spectator (8 starts); one of the slab's atoms left its site (4 starts). Another learned potential relaxed the lowest again. DFT relaxed 4 of the proposed structures.", "reaction": "2 CH4(g) → CHC* + 3.5 H2(g)", "its_energy_eV": {"covered": {"rev-vdW-DF2": 2.06, "r²SCAN+rVV10": 2.2, "optB88-vdW": 1.9, "RPBE": 2.59, "range": "0.69 eV, 32% of their mean size (0.30 eV without RPBE)", "signs": "agree"}, "clean": {"rev-vdW-DF2": 2.94, "r²SCAN+rVV10": 3.3, "optB88-vdW": 2.88, "RPBE": 3.69}}, "rise_from_the_clean_face_eV": {"rev-vdW-DF2": -0.87, "r²SCAN+rVV10": -1.1, "optB88-vdW": -0.98, "RPBE": -1.1, "range": "0.23 eV, 23% of their mean size (0.23 eV without RPBE)", "signs": "agree"}, "in_rev-vdW-DF2": {"bonded": "C to 3 Al and 1 Ti; C to 2 Al", "bonded_on_the_clean_face": "C to 3 Al and 1 Ti; C to 2 Al and 1 Ti", "bonds_to_the_slab_Å": {"C1–Al(s)": [2.02, 2.09, 2.22], "C1–Ti(s)": [2.07], "C2–Al(s)": [1.97, 2.04]}, "own_bonds_Å": {"C1–C2": 1.49, "C2–H3": 1.09}, "bader_charge_e": "not given, as its basins were doubtful", "work_function_eV": {"the_layer_alone": 4.18, "with_it": 4.08}, "wavenumbers_cm-1": "308 411 428 535 596 675 951 1043 3025", "to_the_nearest_spectators_Å": ["C2–C(l) 2.98", "C1–C(l) 3.03", "C1–C(l) 3.22"], "structure_Å": "C1 0.00 0.00 -0.08; C2 -0.28 -1.15 0.84; H3 -0.40 -0.92 1.90; Ti(s) 1.41 0.88 -1.31; Al(s) -0.92 -0.47 -2.04; Al(s) 1.19 -1.69 -0.35; Al(s) -1.10 1.68 -0.28; Al(s) -1.40 -2.52 -0.15; C(l) 0.16 -2.76 -1.62; C(l) 0.26 2.74 -1.35; C(l) 2.78 -1.09 -1.28"}, "notes_on_the_results": {"doubts": ["CHC*, with the layer, moves an atom of the slab by about 1.84 Å, so it doesn't simply lie on the face as that was cut."]}, "run_times": ["a search for a fragment's layers with the learned potential PET-MAD (108 atoms): 3,898 s on 16 vCPUs (AMD EPYC).", "anneals by molecular dynamics, and relaxations with a learned potential, and not DFT (99 atoms): 114 s on one shared H100.", "relaxations with a learned potential, and not DFT, 2 runs (99 to 102 atoms): 2 s each on one shared H100.", "rev-vdW-DF2 relaxation of a slab in our DFT code, 9 runs (99 to 102 atoms): 74 to 430 s each on 16 vCPUs (AMD EPYC, Intel Xeon).", "rev-vdW-DF2 single point on a slab in our DFT code, with a search for lower electronic states, 5 runs (99 to 102 atoms): 22 to 460 s each on 16 vCPUs (AMD EPYC, Intel Xeon).", "a search for a fragment's poses with the learned potential PET-MAD (87 atoms): 160 s on 16 vCPUs (AMD EPYC).", "a search for a fragment's poses among spectators with the learned potential PET-MAD (102 atoms): 673 s on 16 vCPUs (Intel Xeon).", "r²SCAN+rVV10 single point on a slab in our DFT code, with a search for lower electronic states, 2 runs (99 to 102 atoms): 117 to 268 s each on 16 vCPUs (AMD EPYC, Intel Xeon).", "optB88-vdW single point on a slab in our DFT code, with a search for lower electronic states, 2 runs (99 to 102 atoms): 36 to 38 s each on 16 vCPUs (AMD EPYC).", "RPBE single point on a slab in our DFT code, with a search for lower electronic states, 2 runs (99 to 102 atoms): 52 to 88 s each on 16 vCPUs (Intel Xeon).", "rev-vdW-DF2 force constants of an adsorbate by finite differences in our DFT code (102 atoms): 505 s on 16 vCPUs (Intel Xeon)."]}